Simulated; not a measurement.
{"formula": "Eu(H2PO4)2·H2O", "space_group": "P-1", "property": "refractive index and optical absorption", "method": {"name": "r²SCAN+rVV10 by independent particles, moved to HSE06's gap, without excitons, local fields, phonons or spin–orbit coupling", "program": "dft", "known_error": "We have no test on magnets, and in our tests on 54 other crystals with direct gaps over 1.2 eV, it missed the refractive index measured below the gap by 3% on average."}, "notes": ["The onsets share the error of HSE06's gap. In our tests on three rock-salt chalcogenides of divalent europium, HSE06's gap was 1 to 1.5 eV narrower than the measured one, and we have no test on its other compounds.", "The remaining notes are on the crystal's structure and ground state.", "r²SCAN can make the volume of a compound of divalent Eu 5% too small.", "r²SCAN puts europium's filled 4f states too high, so the real gap may be much wider than r²SCAN's.", "r²SCAN+rVV10 can choose the wrong magnetic order, or give one to a crystal that really has none."], "caution": "Some of these results are doubtful; see the notes after them.", "structure": {"cell": {"a": 5.698, "b": 6.267, "c": 12.134, "alpha": 93.93, "beta": 95.4, "gamma": 113.23}, "sites": [["Eu", "2i", 0.0369, 0.2778, 0.1106], ["H", "2i", 0.0279, 0.6445, 0.3199], ["H", "2i", 0.0391, 0.2081, 0.4895], ["H", "2i", 0.1874, 0.6019, 0.6829], ["H", "2i", 0.3192, 0.4202, 0.7854], ["H", "2i", 0.3473, 0.8004, 0.5208], ["H", "2i", 0.4347, 0.0394, 0.2023], ["P", "2i", 0.274, 0.1105, 0.3793], ["P", "2i", 0.4703, 0.2204, 0.8985], ["O", "2i", 0.0924, 0.4902, 0.732], ["O", "2i", 0.1526, 0.272, 0.4315], ["O", "2i", 0.1801, 0.8774, 0.4277], ["O", "2i", 0.2228, 0.0912, 0.2541], ["O", "2i", 0.2422, 0.1642, 0.9612], ["O", "2i", 0.2623, 0.68, 0.0387], ["O", "2i", 0.4124, 0.9808, 0.826], ["O", "2i", 0.424, 0.7598, 0.5894], ["O", "2i", 0.4832, 0.4072, 0.8146]], "relaxed_in": "r²SCAN+rVV10", "starting_structure": "a guess, made by putting other elements into another crystal's structure, and relaxing or resizing it with learned potentials"}, "values": {"refractive_index_at_long_wavelengths": 1.53, "electronic_permittivity": 2.33, "refractive_index_at_589_nm": 1.54, "refractive_index_at_589_nm_by_polarisation": {"at 33° from b": 1.52, "at 45° from c": 1.54, "at 40° from a": 1.56}, "birefringence_at_long_wavelengths": 0.035, "birefringence_at_589_nm": 0.035, "abbe_number": null, "onset_of_direct_absorption_at_1_per_μm_eV": 4.78, "onset_above_band_gap_eV": 2.11, "onset_of_direct_absorption_at_10_per_μm_eV": 10.35, "direct_absorption_at_589_nm_per_μm": 0, "efficiency_of_an_ideal_solar_cell_0.5_μm_thick_by_direct_absorption_percent": 1.6}, "ground_state": {"method": "r²SCAN+rVV10", "program": "dft", "energy_above_hull_meV_per_atom": 15, "magnetic_order": "ferromagnetic", "kind_of_order_is_decided_in_this_method": false}, "notes_on_the_results": {"notes": ["Every transition is moved up by 2.40 eV, which makes the least direct gap 2.66 eV, as in HSE06. That is also its band gap.", "The transition across r²SCAN+rVV10's least direct gap, at Γ, is forbidden or nearly so: its Kane energy 2|p|²/m is under 0.01 eV. No transition at that point up to 3.0 eV higher has a mean Kane energy of 1 eV.", "Direct absorption that is under 1 per μm, but can still matter in a thick piece, begins at the least direct gap of 2.66 eV.", "The polarisations' onsets lie close together: their spread, from where one reaches 1 per μm to where all do, is 0.03 eV.", "Up to 10 eV, the mean ε₂, smoothed by 0.1 eV, has a peak of 0.46 at 5.7 eV.", "The mean index rises by 0.0114 from 656 to 486 nm, for an Abbe number of 47.4, which doesn't count, since the crystal absorbs at or near those wavelengths.", "Sunlight (AM1.5G) offers 4.4 mA/cm² above the band gap of 2.66 eV, of which a film 500 nm thick on a mirror, with no reflection at its front, absorbs 0.8. With only the radiative loss of a perfect absorber with that gap, a film's efficiency would be 1.6%. That is as uncertain as the absorption near the edge.", "The shift exceeds the gap that it corrects, so the strength of the absorption near the edge is uncertain. Where that absorption is strong, the index is uncertain too, even at long wavelengths. In a magnet one shift for all transitions is crude, and those within an ion's own shell, which colour many such crystals, are missing. Local fields would lower the index and the absorption most for light polarised perpendicular to its layers. In our tests on four layered semiconductors, that index less the one within the layers was 0.2 to 0.6 too high, so a large birefringence may be half the real one, and a small one many times too small or of the wrong sign. r²SCAN+rVV10 misplaces the f levels of Eu, so the transitions from or to them are unreliable.", "The remaining notes are on the crystal's structure and ground state.", "The magnetic order is undecided, since the lowest states are too close to rank with confidence."]}, "run_times": {"this_property": ["HSE06 single point with band energies (36 atoms, 24 k-points, bands at 4 k-points, spin-polarised): 32 s on 16 vCPUs (AMD EPYC).", "r²SCAN+rVV10 single point with independent-particle optics (36 atoms, 120 k-points, 210 bands, k·p interpolation between the k-points, spin-polarised): 6.0 min on 16 vCPUs (Intel Xeon).", "r²SCAN+rVV10 single point with independent-particle optics (36 atoms, 120 k-points, 1 k-point for the optics, 65 empty bands, spin-polarised): 2.1 min on 16 vCPUs (Intel Xeon).", "Together these used 2.3 vCPU-hours."]}}